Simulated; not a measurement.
{"series": "Exchange of X in LaX3 with HF, in the gas", "what_changes": "the ligand X", "about": "These values are gathered from the members' own records, and the series may have further members that aren't given here. A pair of members is compared in the methods that have both. The methods disagree on it if two put it in opposite orders, each by more than any stated margin, and it's otherwise too close to tell if one is within that margin. Signs are counted likewise. A percentage is null where the mean size is within the margin. Agreement between methods doesn't show that they're right.", "quantities": [{"quantity": "the reaction's enthalpy at 298 K, in kJ/mol", "methods_and_checks": ["Single points, in Gaussian bases, on PBE0-D3(BJ) structures, with shared vibrational and spin–orbit terms. CCSD(T) is in a triple-zeta basis, with MP2's correction to quadruple zeta. A member may never have been made. The check that follows covers only the members that are marked as within it. On 30 measured exchange enthalpies (nearly all the mean, per ligand, of replacing all of a centre's halides, methyls or hydrides with HF or water), ωB97M-V is off by a mean of 5 kJ/mol (11%), and passes the marks that were set beforehand."], "members": [{"member": "LaCp3 (X = Cp)", "ωB97M-V": -7.7, "PBE0-D3(BJ)": -8.2, "r²SCAN-D4": -17.1, "ωB97M(2)": -1.3, "CCSD(T)": 0.4}, {"member": "La(iPrCp)3 (X = iPrCp, isopropylcyclopentadienyl)", "ωB97M-V": -8.5, "PBE0-D3(BJ)": -11.2, "r²SCAN-D4": -23.3, "ωB97M(2)": -3.8}, {"member": "La(iPr-fmd)3 (X = iPr-fmd, N,N'-diisopropylformamidinato)", "ωB97M-V": -36.4, "PBE0-D3(BJ)": -37.9, "r²SCAN-D4": -48.2, "ωB97M(2)": -32.7}], "agreement": {"margin": 4.0, "all methods": {"on_each_member's_sign": {"agree": 1, "disagree": 0, "too_close_to_tell": 2}, "on_each_pair's_order": {"agree": 2, "disagree": 0, "too_close_to_tell": 1}}, "PBE0-D3(BJ) against ωB97M-V": {"on_each_member's_sign": {"agree": 3, "disagree": 0}, "on_each_pair's_order": {"agree": 2, "disagree": 0, "too_close_to_tell": 1}, "mean_difference": -1.57, "mean_absolute_difference_as_percent_of_the_mean_size": 8.9, "mean_absolute_difference_in_changes_between_members_as_percent_of_their_mean_size": 7.7}, "r²SCAN-D4 against ωB97M-V": {"on_each_member's_sign": {"agree": 3, "disagree": 0}, "on_each_pair's_order": {"agree": 2, "disagree": 0, "too_close_to_tell": 1}, "mean_difference": -12.0, "mean_absolute_difference_as_percent_of_the_mean_size": 68.4, "mean_absolute_difference_in_changes_between_members_as_percent_of_their_mean_size": 18.8}, "ωB97M(2) against ωB97M-V": {"on_each_member's_sign": {"agree": 1, "disagree": 0, "too_close_to_tell": 2}, "on_each_pair's_order": {"agree": 2, "disagree": 0, "too_close_to_tell": 1}, "mean_difference": 4.93, "mean_absolute_difference_as_percent_of_the_mean_size": 28.1, "mean_absolute_difference_in_changes_between_members_as_percent_of_their_mean_size": 9.4}}}, {"quantity": "the saddle point's enthalpy over the separate reactants at 298 K, in kJ/mol", "methods_and_checks": ["Single points, in Gaussian bases, on PBE0-D3(BJ) structures, with shared vibrational and spin–orbit terms. CCSD(T) is in a triple-zeta basis, with MP2's correction to quadruple zeta. A member may never have been made. The check that follows covers only the members that are marked as within it. A check on 9 measured activation energies (of β-hydride elimination from alkyls of B, Al and Ga, and of the decay of SiH4, Si2H6 and GeH4) missed its marks, as only 5 gave a saddle in PBE0. With ωB97M-V added for such saddles, 9 of the same cases give one, and ωB97M-V is off by a mean of 10 kJ/mol (6.3%), and most on Si2H6, whose saddle lies under its products. Its changes between like molecules are 83% off, and too few are clear for a verdict. Any complex of the two reactants isn't calculated here. Where a Lewis acid meets a base such as NH3 or H2O, the barrier from their complex can be higher by 100 kJ/mol or more."], "members": [{"member": "LaCp3 (X = Cp)", "note": "The saddle lies below the separate reactants, which first bind to each other. In enthalpy the saddle lies below the separate products, so parting those takes more than this barrier.", "ωB97M-V": -17.3, "PBE0-D3(BJ)": -22.1, "r²SCAN-D4": -39.2, "ωB97M(2)": -13.1, "CCSD(T)": -9.1}, {"member": "La(iPrCp)3 (X = iPrCp, isopropylcyclopentadienyl)", "note": "The saddle lies below the separate reactants, which first bind to each other. In enthalpy the saddle lies below the separate products, so parting those takes more than this barrier.", "ωB97M-V": -17.5, "PBE0-D3(BJ)": -23.2, "r²SCAN-D4": -40.1, "ωB97M(2)": -14.4}], "agreement": {"margin": 4.0, "all methods": {"on_each_member's_sign": {"agree": 2, "disagree": 0}, "on_each_pair's_order": {"agree": 0, "disagree": 0, "too_close_to_tell": 1}}, "PBE0-D3(BJ) against ωB97M-V": {"on_each_member's_sign": {"agree": 2, "disagree": 0}, "on_each_pair's_order": {"agree": 0, "disagree": 0, "too_close_to_tell": 1}, "mean_difference": -5.25, "mean_absolute_difference_as_percent_of_the_mean_size": 30.2, "mean_absolute_difference_in_changes_between_members_as_percent_of_their_mean_size": null}, "r²SCAN-D4 against ωB97M-V": {"on_each_member's_sign": {"agree": 2, "disagree": 0}, "on_each_pair's_order": {"agree": 0, "disagree": 0, "too_close_to_tell": 1}, "mean_difference": -22.2, "mean_absolute_difference_as_percent_of_the_mean_size": 127.9, "mean_absolute_difference_in_changes_between_members_as_percent_of_their_mean_size": null}, "ωB97M(2) against ωB97M-V": {"on_each_member's_sign": {"agree": 2, "disagree": 0}, "on_each_pair's_order": {"agree": 0, "disagree": 0, "too_close_to_tell": 1}, "mean_difference": 3.65, "mean_absolute_difference_as_percent_of_the_mean_size": 21.0, "mean_absolute_difference_in_changes_between_members_as_percent_of_their_mean_size": null}}}]}